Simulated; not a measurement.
{"formula": "Pd6Ag2Ge", "space_group": "P-62m", "property": "electric field gradients and quadrupole couplings", "method": {"name": "r²SCAN", "program": "our DFT code", "known_error": "In our tests on 74 crystals, 83 quadrupole couplings of various elements lay typically 10% from the measured ones, and within 25% four times in five, though small ones can be far off."}, "notes": ["The gradients are for atoms at rest. Vzz is the tensor's principal value of largest size. A coupling is the size of eQVzz/h, for the isotope's tabulated quadrupole moment Q (Stone, IAEA, INDC(NDS)-0833, 2021). A site's number counts its element's sites in the structure's order."], "caution": "Some of these results are doubtful; see the notes after them.", "values": {"sites": {"Pd1": {"Vzz_1e21_V_per_m2": 6.19, "asymmetry": 0.9, "isotope": "105Pd", "quadrupole_coupling_size_MHz": 98.8, "highest_NQR_line_MHz": 26.6}, "Pd2": {"Vzz_1e21_V_per_m2": 3.31, "asymmetry": 0.19, "isotope": "105Pd", "quadrupole_coupling_size_MHz": 52.8, "highest_NQR_line_MHz": 15.7}, "Ag": {"Vzz_1e21_V_per_m2": 2.25, "asymmetry": 0.0}, "Ge": {"Vzz_1e21_V_per_m2": 6.85, "asymmetry": 0.0, "Vzz_axis": "along c", "isotope": "73Ge", "quadrupole_coupling_size_MHz": 32.5, "highest_NQR_line_MHz": 5.41}}}, "structure": {"cell": {"a": 7.529, "c": 2.842}, "sites": [["Pd", "3f", 0.2746, 0, 0], ["Pd", "3g", 0.6353, 0, 0.5], ["Ag", "2c", "1/3", "2/3", 0], ["Ge", "1b", 0, 0, 0.5]], "relaxed_in": "r²SCAN", "starting_structure": "a calculated one from the Alexandria database"}, "ground_state": {"method": "r²SCAN", "program": "our DFT code", "energy_above_hull_meV_per_atom": 64, "magnetic_order": "none"}, "notes_on_the_results": {"notes": ["By Löwdin's projections, Ge's p orbital along the axis of Vzz holds 0.77 electrons, and the two across it 0.93 each on average. These counts move charge from anions to cations, so they compare only between sites with like neighbours, and to about 0.03 electron. In our tests an imbalance of under 0.2 electron followed the gradient poorly.", "The gradient at Pd1 and Pd2 is what is left of large parts that cancel. In our repeats of gradients over 0.3 × 10²¹ V/m² that passed our other checks, our DFT code's and VASP's sizes differed by over a quarter at 3 of 36 sites of Pd and 12 of 55 of Pt.", "At Pd1, Pd2 and Ag, a coarser mesh of k-points may change the gradient by up to a quarter, or by 0.04 × 10²¹ V/m² where it is small.", "Where the asymmetry is near 1, Vzz's sign and axis say little."]}, "run_times": {"this_property": ["Our DFT code, r²SCAN single point with electric field gradients (9 atoms, 3,509 k-points): 22 s on 16 vCPUs (AMD EPYC).", "Our DFT code, r²SCAN single point with electric field gradients (9 atoms, 1,782 k-points): 62 s on 4 vCPUs (Intel Xeon).", "Our DFT code, r²SCAN single point (9 atoms, 833 k-points): 39 s on 4 vCPUs (AMD EPYC).", "Together these used 13 vCPU-minutes."]}}